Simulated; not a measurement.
{"material": "amorphous La₀.₇Be₀.₃O₁.₃₅ on 4H-SiC", "family": "amorphous insulators on GaN and silicon carbide", "design": {"channel": "4H-SiC", "host": "La", "guest": "Be", "share": 0.3, "nitrogen": 0}, "what": "one periodic stack of amorphous La₀.₇Be₀.₃O₁.₃₅ and 4H-SiC(0001), with two interfaces", "formula": "Be12La28C120H24O66Si120", "method": "Quenched from the melt with the learned potential PET-MAD, and partly relaxed in r²SCAN with the channel's inner planes held. The barriers use this stack's line-up, HSE06 edges for the channel, and dielectric-dependent PBE0 edges for the vibrating glass. The channel is two mirrored halves, whose backs are capped with hydrogen and face each other across a gap.", "check_against_measurements": {"summary": "Barriers for holes were compared with 18 photoemission values from three groups, mostly of simple oxides on GaN. A change of insulator within one group's values was 0.63 eV off, against 1.03 eV for predicting no change, but among the metal oxides alone it was hardly better than predicting no change. Barriers for electrons failed the same check (1.6 eV off, no better than no change), and oxynitrides, the interface's own dipole and the other properties are unchecked.", "properties": {"barrier for holes": {"bar": "missed, with an error in a change of 0.63 eV, where 0.5 was allowed and predicting no change gives 1.03", "least_change_taken_as_resolved": "0.65 eV"}}, "failed": {"barrier for electrons": "an error in a change of 1.63 eV, against a bar of 0.50 and 1.60 for predicting no change"}}, "known_limit": "Against 12 measured cases on GaN and SiC, ten of this method's conduction edges were within about 0.8 eV, as often high as low. MgO's was about 3 eV too low, and that of an oxide of Al and Ti 1.5 eV too high. So a change in the barrier for electrons between insulators was no better than predicting none.", "caveats": ["By our own rule, a cell is partly crystallised if its cations' strongest Bragg peak is over half a perfect crystal's. Glassy ones have 0.15 to 0.4 of it, and some lie between.", "The hybrid's gaps of these glasses can miss those of real films by about 2 eV either way. Silica's is 9.9 eV against a measured 8.9 (Afanas'ev and Stesmans, 2000), and MgO's barriers on GaN are 2.3 eV for holes and 0.1 for electrons, against a measured 1.2 and 2.8 (Supardan and colleagues, 2019)."], "quench_ps": 13.8, "partly_crystallised": false, "strongest_bragg_peak_of_the_cations": 0.189, "barriers_ev": {"electrons": 1.309, "holes": 1.221}, "r2scan_gap_at_one_k_point_ev": 1.919, "largest_force_left_ev_angstrom": 0.106, "structure_from_learned_potential": {"lattice_angstrom": [[9.228, 5.328, 0.0], [-9.228, 5.328, 0.0], [0.0, 0.0, 45.448]], "sites_fractional": [["Si", 0.0007, 0.5021, 0.602], ["Si", 0.1646, 0.8309, 0.6041], ["Si", 0.0042, 0.0036, 0.6015], ["Si", 0.1766, 0.3358, 0.6031], ["Si", 0.3335, 0.6703, 0.603], ["Si", 0.3319, 0.1663, 0.6], ["Si", 0.5013, 0.5044, 0.6021], ["Si", 0.6664, 0.8322, 0.6035], ["Si", 0.4975, 0.0022, 0.6027], ["Si", 0.6605, 0.3291, 0.6035], ["Si", 0.8297, 0.6633, 0.6047], ["Si", 0.8303, 0.1637, 0.6034], ["C", 0.1671, 0.6679, 0.5885], ["C", 0.3298, 0.9978, 0.5887], ["C", 0.1682, 0.1693, 0.5876], ["C", 0.3353, 0.5043, 0.5891], ["C", 0.501, 0.8359, 0.5899], ["C", 0.4986, 0.3356, 0.5887], ["C", 0.6673, 0.6673, 0.589], ["C", 0.8334, 0.999, 0.5897], ["C", 0.666, 0.1666, 0.589], ["C", 0.8301, 0.497, 0.5902], ["C", 0.9982, 0.8315, 0.5902], ["C", 0.003, 0.3325, 0.591], ["Si", 0.1669, 0.6673, 0.5473], ["Si", 0.3323, 0.9989, 0.5473], ["Si", 0.1668, 0.1673, 0.5467], ["Si", 0.3335, 0.5008, 0.5474], ["Si", 0.5002, 0.8338, 0.5478], ["Si", 0.5002, 0.3342, 0.5472], ["Si", 0.667, 0.6668, 0.5476], ["Si", 0.8329, 0.9995, 0.5477], ["Si", 0.6667, 0.1668, 0.5476], ["Si", 0.8324, 0.4994, 0.548], ["Si", 0.9995, 0.8324, 0.548], ["Si", 0.0006, 0.333, 0.5481], ["C", 0.1667, 0.5, 0.5338], ["C", 0.3333, 0.8333, 0.5338], ["C", 0.1667, 1.0, 0.5338], ["C", 0.3333, 0.3333, 0.5338], ["C", 0.5, 0.6667, 0.5338], ["C", 0.5, 0.1667, 0.5338], ["C", 0.6667, 0.5, 0.5338], ["C", 0.8333, 0.8333, 0.5338], ["C", 0.6667, 1.0, 0.5338], ["C", 0.8333, 0.3333, 0.5338], ["C", 0.0, 0.6667, 0.5338], ["C", 0.0, 0.1667, 0.5338], ["Si", 0.1667, 0.5, 0.4922], ["Si", 0.3333, 0.8333, 0.4922], ["Si", 0.1667, 1.0, 0.4922], ["Si", 0.3333, 0.3333, 0.4922], ["Si", 0.5, 0.6667, 0.4922], ["Si", 0.5, 0.1667, 0.4922], ["Si", 0.6667, 0.5, 0.4922], ["Si", 0.8333, 0.8333, 0.4922], ["Si", 0.6667, 1.0, 0.4922], ["Si", 0.8333, 0.3333, 0.4922], ["Si", 0.0, 0.6667, 0.4922], ["Si", 0.0, 0.1667, 0.4922], ["C", 0.1667, 0.6667, 0.4783], ["C", 0.3333, 0.0, 0.4783], ["C", 0.1667, 0.1667, 0.4783], ["C", 0.3333, 0.5, 0.4783], ["C", 0.5, 0.8333, 0.4783], ["C", 0.5, 0.3333, 0.4783], ["C", 0.6667, 0.6667, 0.4783], ["C", 0.8333, 0.0, 0.4783], ["C", 0.6667, 0.1667, 0.4783], ["C", 0.8333, 0.5, 0.4783], ["C", 0.0, 0.8333, 0.4783], ["C", 0.0, 0.3333, 0.4783], ["Si", 0.1667, 0.6667, 0.4368], ["Si", 0.3333, 0.0, 0.4368], ["Si", 0.1667, 0.1667, 0.4368], ["Si", 0.3333, 0.5, 0.4368], ["Si", 0.5, 0.8333, 0.4368], ["Si", 0.5, 0.3333, 0.4368], ["Si", 0.6667, 0.6667, 0.4368], ["Si", 0.8333, 0.0, 0.4368], ["Si", 0.6667, 0.1667, 0.4368], ["Si", 0.8333, 0.5, 0.4368], ["Si", 0.0, 0.8333, 0.4368], ["Si", 0.0, 0.3333, 0.4368], ["C", 1.0, 0.5, 0.423], ["C", 0.1667, 0.8333, 0.423], ["C", 0.0, 0.0, 0.423], ["C", 0.1667, 0.3333, 0.423], ["C", 0.3333, 0.6667, 0.423], ["C", 0.3333, 0.1667, 0.423], ["C", 0.5, 0.5, 0.423], ["C", 0.6667, 0.8333, 0.423], ["C", 0.5, 1.0, 0.423], ["C", 0.6667, 0.3333, 0.423], ["C", 0.8333, 0.6667, 0.423], ["C", 0.8333, 0.1667, 0.423], ["Si", 1.0, 0.5, 0.3814], ["Si", 0.1667, 0.8333, 0.3814], ["Si", 0.0, 0.0, 0.3814], ["Si", 0.1667, 0.3333, 0.3814], ["Si", 0.3333, 0.6667, 0.3814], ["Si", 0.3333, 0.1667, 0.3814], ["Si", 0.5, 0.5, 0.3814], ["Si", 0.6667, 0.8333, 0.3814], ["Si", 0.5, 1.0, 0.3814], ["Si", 0.6667, 0.3333, 0.3814], ["Si", 0.8333, 0.6667, 0.3814], ["Si", 0.8333, 0.1667, 0.3814], ["C", 0.1667, 0.6667, 0.3675], ["C", 0.3333, 0.0, 0.3675], ["C", 0.1667, 0.1667, 0.3675], ["C", 0.3333, 0.5, 0.3675], ["C", 0.5, 0.8333, 0.3675], ["C", 0.5, 0.3333, 0.3675], ["C", 0.6667, 0.6667, 0.3675], ["C", 0.8333, 0.0, 0.3675], ["C", 0.6667, 0.1667, 0.3675], ["C", 0.8333, 0.5, 0.3675], ["C", 0.0, 0.8333, 0.3675], ["C", 0.0, 0.3333, 0.3675], ["H", 0.1667, 0.6667, 0.344], ["H", 0.3333, 0.0, 0.344], ["H", 0.1667, 0.1667, 0.344], ["H", 0.3333, 0.5, 0.344], ["H", 0.5, 0.8333, 0.344], ["H", 0.5, 0.3333, 0.344], ["H", 0.6667, 0.6667, 0.344], ["H", 0.8333, 0.0, 0.344], ["H", 0.6667, 0.1667, 0.344], ["H", 0.8333, 0.5, 0.344], ["H", 0.0, 0.8333, 0.344], ["H", 0.0, 0.3333, 0.344], ["Si", 0.998, 0.4992, 0.9988], ["Si", 0.1694, 0.8334, 0.9972], ["Si", 0.0017, 0.0026, 0.9975], ["Si", 0.1671, 0.3316, 0.0041], ["Si", 0.3276, 0.6571, 1.0], ["Si", 0.3357, 0.1712, 0.9988], ["Si", 0.498, 0.4973, 0.0019], ["Si", 0.6644, 0.8357, 0.0008], ["Si", 0.5009, 0.0023, 0.9988], ["Si", 0.6653, 0.3342, 0.9989], ["Si", 0.835, 0.6675, 0.0001], ["Si", 0.8347, 0.1666, 0.9989], ["C", 0.1651, 0.6659, 0.0131], ["C", 0.3333, 0.0014, 0.0125], ["C", 0.1662, 0.1638, 0.0141], ["C", 0.334, 0.4979, 0.0155], ["C", 0.4959, 0.8314, 0.0131], ["C", 0.5004, 0.3336, 0.0144], ["C", 0.6669, 0.668, 0.0142], ["C", 0.8338, 0.0, 0.0131], ["C", 0.6683, 0.168, 0.0132], ["C", 0.8329, 0.5006, 0.0134], ["C", 0.0023, 0.8349, 0.0121], ["C", 0.9989, 0.3336, 0.0139], ["Si", 0.1662, 0.667, 0.0548], ["Si", 0.3331, 0.0001, 0.0545], ["Si", 0.1665, 0.1658, 0.0555], ["Si", 0.3333, 0.4995, 0.0564], ["Si", 0.499, 0.8332, 0.0551], ["Si", 0.5001, 0.333, 0.0555], ["Si", 0.667, 0.667, 0.0557], ["Si", 0.8336, 0.0001, 0.055], ["Si", 0.6669, 0.1669, 0.0548], ["Si", 0.8333, 0.5001, 0.0551], ["Si", 0.0009, 0.8339, 0.0545], ["Si", 0.9998, 0.3334, 0.0555], ["C", 0.1667, 0.5, 0.0691], ["C", 0.3333, 0.8333, 0.0691], ["C", 0.1667, 1.0, 0.0691], ["C", 0.3333, 0.3333, 0.0691], ["C", 0.5, 0.6667, 0.0691], ["C", 0.5, 0.1667, 0.0691], ["C", 0.6667, 0.5, 0.0691], ["C", 0.8333, 0.8333, 0.0691], ["C", 0.6667, 1.0, 0.0691], ["C", 0.8333, 0.3333, 0.0691], ["C", 0.0, 0.6667, 0.0691], ["C", 0.0, 0.1667, 0.0691], ["Si", 0.1667, 0.5, 0.1108], ["Si", 0.3333, 0.8333, 0.1108], ["Si", 0.1667, 1.0, 0.1108], ["Si", 0.3333, 0.3333, 0.1108], ["Si", 0.5, 0.6667, 0.1108], ["Si", 0.5, 0.1667, 0.1108], ["Si", 0.6667, 0.5, 0.1108], ["Si", 0.8333, 0.8333, 0.1108], ["Si", 0.6667, 1.0, 0.1108], ["Si", 0.8333, 0.3333, 0.1108], ["Si", 0.0, 0.6667, 0.1108], ["Si", 0.0, 0.1667, 0.1108], ["C", 0.1667, 0.6667, 0.1247], ["C", 0.3333, 0.0, 0.1247], ["C", 0.1667, 0.1667, 0.1247], ["C", 0.3333, 0.5, 0.1247], ["C", 0.5, 0.8333, 0.1247], ["C", 0.5, 0.3333, 0.1247], ["C", 0.6667, 0.6667, 0.1247], ["C", 0.8333, 0.0, 0.1247], ["C", 0.6667, 0.1667, 0.1247], ["C", 0.8333, 0.5, 0.1247], ["C", 0.0, 0.8333, 0.1247], ["C", 0.0, 0.3333, 0.1247], ["Si", 0.1667, 0.6667, 0.1662], ["Si", 0.3333, 0.0, 0.1662], ["Si", 0.1667, 0.1667, 0.1662], ["Si", 0.3333, 0.5, 0.1662], ["Si", 0.5, 0.8333, 0.1662], ["Si", 0.5, 0.3333, 0.1662], ["Si", 0.6667, 0.6667, 0.1662], ["Si", 0.8333, 0.0, 0.1662], ["Si", 0.6667, 0.1667, 0.1662], ["Si", 0.8333, 0.5, 0.1662], ["Si", 0.0, 0.8333, 0.1662], ["Si", 0.0, 0.3333, 0.1662], ["C", 1.0, 0.5, 0.1799], ["C", 0.1667, 0.8333, 0.1799], ["C", 0.0, 0.0, 0.1799], ["C", 0.1667, 0.3333, 0.1799], ["C", 0.3333, 0.6667, 0.1799], ["C", 0.3333, 0.1667, 0.1799], ["C", 0.5, 0.5, 0.1799], ["C", 0.6667, 0.8333, 0.1799], ["C", 0.5, 1.0, 0.1799], ["C", 0.6667, 0.3333, 0.1799], ["C", 0.8333, 0.6667, 0.1799], ["C", 0.8333, 0.1667, 0.1799], ["Si", 1.0, 0.5, 0.2216], ["Si", 0.1667, 0.8333, 0.2216], ["Si", 0.0, 0.0, 0.2216], ["Si", 0.1667, 0.3333, 0.2216], ["Si", 0.3333, 0.6667, 0.2216], ["Si", 0.3333, 0.1667, 0.2216], ["Si", 0.5, 0.5, 0.2216], ["Si", 0.6667, 0.8333, 0.2216], ["Si", 0.5, 1.0, 0.2216], ["Si", 0.6667, 0.3333, 0.2216], ["Si", 0.8333, 0.6667, 0.2216], ["Si", 0.8333, 0.1667, 0.2216], ["C", 0.1667, 0.6667, 0.2355], ["C", 0.3333, 0.0, 0.2355], ["C", 0.1667, 0.1667, 0.2355], ["C", 0.3333, 0.5, 0.2355], ["C", 0.5, 0.8333, 0.2355], ["C", 0.5, 0.3333, 0.2355], ["C", 0.6667, 0.6667, 0.2355], ["C", 0.8333, 0.0, 0.2355], ["C", 0.6667, 0.1667, 0.2355], ["C", 0.8333, 0.5, 0.2355], ["C", 0.0, 0.8333, 0.2355], ["C", 0.0, 0.3333, 0.2355], ["H", 0.1667, 0.6667, 0.259], ["H", 0.3333, 0.0, 0.259], ["H", 0.1667, 0.1667, 0.259], ["H", 0.3333, 0.5, 0.259], ["H", 0.5, 0.8333, 0.259], ["H", 0.5, 0.3333, 0.259], ["H", 0.6667, 0.6667, 0.259], ["H", 0.8333, 0.0, 0.259], ["H", 0.6667, 0.1667, 0.259], ["H", 0.8333, 0.5, 0.259], ["H", 0.0, 0.8333, 0.259], ["H", 0.0, 0.3333, 0.259], ["O", 0.0338, 0.0255, 0.637], ["O", 0.9467, 0.6362, 0.87], ["O", 0.96, 0.943, 0.7742], ["La", 0.6457, 0.065, 0.68], ["O", 0.6504, 0.6744, 0.6878], ["O", 0.4807, 0.8684, 0.8273], ["Be", 0.6006, 0.6702, 0.6562], ["O", 0.7146, 0.3279, 0.7862], ["O", 0.7863, 0.8879, 0.8686], ["La", 0.8228, 0.9428, 0.9228], ["La", 0.0016, 0.8685, 0.853], ["La", 0.6526, 0.858, 0.7324], ["O", 0.4559, 0.8148, 0.6947], ["O", 0.9896, 0.4882, 0.9633], ["La", 0.2618, 0.5349, 0.7322], ["O", 0.3289, 0.1463, 0.7349], ["O", 0.3909, 0.354, 0.6876], ["O", 0.0978, 0.5482, 0.7653], ["O", 0.415, 0.0773, 0.7855], ["Be", 0.3604, 0.3872, 0.6567], ["O", 0.4611, 0.1469, 0.685], ["O", 0.0577, 0.3304, 0.7162], ["O", 0.6574, 0.3354, 0.9635], ["O", 0.1434, 0.5534, 0.9107], ["O", 0.8447, 0.016, 0.7013], ["La", 0.9641, 0.6349, 0.9238], ["La", 0.5931, 0.7099, 0.8403], ["O", 0.2695, 0.3076, 0.9101], ["La", 0.41, 0.0066, 0.8633], ["O", 0.7513, 0.9346, 0.8027], ["O", 0.9864, 0.7715, 0.7106], ["O", 0.7065, 0.7151, 0.7636], ["O", 0.289, 0.5195, 0.8387], ["O", 0.8131, 0.6543, 0.6403], ["La", 0.1079, 0.3752, 0.8026], ["O", 0.7267, 0.4703, 0.7342], ["La", 0.6694, 0.4514, 0.6846], ["La", 0.21, 0.0351, 0.9244], ["Be", 0.3478, 0.7135, 0.6722], ["Be", 0.146, 0.6611, 0.6509], ["O", 0.9224, 0.1797, 0.773], ["O", 0.921, 0.1843, 0.9048], ["O", 0.0155, 0.5194, 0.6378], ["O", 0.5074, 0.003, 0.9632], ["O", 0.8232, 0.1561, 0.6392], ["O", 0.3399, 0.1922, 0.9637], ["La", 0.2968, 0.7862, 0.7927], ["La", 0.6395, 0.0861, 0.7963], ["O", 0.2152, 0.8707, 0.7516], ["O", 0.4876, 0.0197, 0.6383], ["La", 0.301, 0.3185, 0.8605], ["O", 0.8467, 0.1671, 0.9632], ["O", 0.5162, 0.5214, 0.9658], ["O", 0.8159, 0.7281, 0.8171], ["La", 0.0791, 0.1364, 0.7378], ["La", 0.3818, 0.803, 0.9313], ["Be", 0.3483, 0.1943, 0.6993], ["La", 0.8945, 0.8584, 0.675], ["O", 0.1754, 0.0734, 0.6865], ["O", 0.461, 0.1575, 0.9074], ["O", 0.0204, 0.1417, 0.8242], ["La", 0.6878, 0.1858, 0.9276], ["O", 0.6493, 0.1791, 0.8461], ["La", 0.239, 0.8881, 0.7012], ["O", 0.1815, 0.8074, 0.8302], ["La", 0.838, 0.1274, 0.8578], ["O", 0.8083, 0.6675, 0.9637], ["O", 0.9616, 0.3891, 0.8408], ["O", 0.6237, 0.3048, 0.6389], ["O", 0.33, 0.1636, 0.6367], ["O", 0.2466, 0.841, 0.8971], ["La", 0.8427, 0.3184, 0.7422], ["O", 0.6437, 0.0699, 0.7392], ["O", 0.1858, 0.6406, 0.684], ["O", 0.1733, 0.8308, 0.9611], ["Be", 0.4714, 0.1581, 0.6503], ["O", 0.7981, 0.3127, 0.6911], ["La", 0.5218, 0.3832, 0.924], ["Be", 0.8055, 0.8261, 0.7918], ["O", 0.2465, 0.3512, 0.7604], ["O", 0.0115, 0.017, 0.9618], ["Be", 0.9208, 0.056, 0.7952], ["O", 0.3221, 0.6724, 0.639], ["Be", 0.3184, 0.0344, 0.7585], ["La", 0.521, 0.344, 0.7692], ["O", 0.3119, 0.6225, 0.9652], ["O", 0.6594, 0.8111, 0.9643], ["Be", 0.548, 0.6345, 0.7768], ["O", 0.7509, 0.4159, 0.9043], ["O", 0.5443, 0.4734, 0.868], ["O", 0.514, 0.5159, 0.7988], ["O", 0.2312, 0.0783, 0.8648], ["Be", 0.1812, 0.1014, 0.6536], ["La", 0.9266, 0.6991, 0.7575], ["La", 0.1503, 0.6113, 0.8626], ["O", 0.4977, 0.5148, 0.6394], ["Be", 0.6615, 0.6658, 0.9655], ["O", 0.4498, 0.6935, 0.7646], ["La", 0.7497, 0.438, 0.852], ["La", 0.1057, 0.3618, 0.9376], ["O", 0.6607, 0.8174, 0.6395], ["La", 0.0077, 0.3364, 0.6688], ["O", 0.1603, 0.812, 0.6404], ["O", 0.2087, 0.3367, 0.6395], ["O", 0.9769, 0.8622, 0.9079], ["O", 0.5924, 0.9582, 0.9028]]}, "structure_after_r2scan": {"lattice_angstrom": [[9.228, 5.328, 0.0], [-9.228, 5.328, 0.0], [0.0, 0.0, 45.448]], "sites_fractional": [["Si", 0.0007, 0.5027, 0.6023], ["Si", 0.1644, 0.832, 0.6042], ["Si", 0.0036, 0.0045, 0.6012], ["Si", 0.1759, 0.3342, 0.6032], ["Si", 0.3331, 0.6706, 0.6031], ["Si", 0.332, 0.1665, 0.6], ["Si", 0.5016, 0.5049, 0.6021], ["Si", 0.6665, 0.8331, 0.6033], ["Si", 0.4973, 0.0026, 0.6029], ["Si", 0.6606, 0.3296, 0.6037], ["Si", 0.8296, 0.6639, 0.605], ["Si", 0.8295, 0.164, 0.6036], ["C", 0.1669, 0.6683, 0.5886], ["C", 0.3299, 0.9982, 0.5886], ["C", 0.1684, 0.1692, 0.5873], ["C", 0.3347, 0.504, 0.5894], ["C", 0.5005, 0.836, 0.59], ["C", 0.4989, 0.3362, 0.5887], ["C", 0.6673, 0.6677, 0.589], ["C", 0.833, 0.9999, 0.5895], ["C", 0.6657, 0.167, 0.589], ["C", 0.8304, 0.4976, 0.5903], ["C", 0.9979, 0.8322, 0.5902], ["C", 0.0029, 0.3328, 0.5913], ["Si", 0.1669, 0.6674, 0.5475], ["Si", 0.3322, 0.9988, 0.5474], ["Si", 0.167, 0.1674, 0.5466], ["Si", 0.3332, 0.5007, 0.5476], ["Si", 0.5001, 0.8339, 0.548], ["Si", 0.5002, 0.3343, 0.5473], ["Si", 0.667, 0.6668, 0.5477], ["Si", 0.8327, 0.9995, 0.5478], ["Si", 0.6666, 0.1667, 0.5477], ["Si", 0.8323, 0.4994, 0.5482], ["Si", 0.9994, 0.8324, 0.5482], ["Si", 0.0008, 0.333, 0.5483], ["C", 0.1667, 0.5, 0.5338], ["C", 0.3333, 0.8333, 0.5338], ["C", 0.1667, 1.0, 0.5338], ["C", 0.3333, 0.3333, 0.5338], ["C", 0.5, 0.6667, 0.5338], ["C", 0.5, 0.1667, 0.5338], ["C", 0.6667, 0.5, 0.5338], ["C", 0.8333, 0.8333, 0.5338], ["C", 0.6667, 1.0, 0.5338], ["C", 0.8333, 0.3333, 0.5338], ["C", 0.0, 0.6667, 0.5338], ["C", 0.0, 0.1667, 0.5338], ["Si", 0.1667, 0.5, 0.4922], ["Si", 0.3333, 0.8333, 0.4922], ["Si", 0.1667, 1.0, 0.4922], ["Si", 0.3333, 0.3333, 0.4922], ["Si", 0.5, 0.6667, 0.4922], ["Si", 0.5, 0.1667, 0.4922], ["Si", 0.6667, 0.5, 0.4922], ["Si", 0.8333, 0.8333, 0.4922], ["Si", 0.6667, 1.0, 0.4922], ["Si", 0.8333, 0.3333, 0.4922], ["Si", 0.0, 0.6667, 0.4922], ["Si", 0.0, 0.1667, 0.4922], ["C", 0.1667, 0.6667, 0.4783], ["C", 0.3333, 0.0, 0.4783], ["C", 0.1667, 0.1667, 0.4783], ["C", 0.3333, 0.5, 0.4783], ["C", 0.5, 0.8333, 0.4783], ["C", 0.5, 0.3333, 0.4783], ["C", 0.6667, 0.6667, 0.4783], ["C", 0.8333, 0.0, 0.4783], ["C", 0.6667, 0.1667, 0.4783], ["C", 0.8333, 0.5, 0.4783], ["C", 0.0, 0.8333, 0.4783], ["C", 0.0, 0.3333, 0.4783], ["Si", 0.1667, 0.6667, 0.4368], ["Si", 0.3333, 0.0, 0.4368], ["Si", 0.1667, 0.1667, 0.4368], ["Si", 0.3333, 0.5, 0.4368], ["Si", 0.5, 0.8333, 0.4368], ["Si", 0.5, 0.3333, 0.4368], ["Si", 0.6667, 0.6667, 0.4368], ["Si", 0.8333, 0.0, 0.4368], ["Si", 0.6667, 0.1667, 0.4368], ["Si", 0.8333, 0.5, 0.4368], ["Si", 0.0, 0.8333, 0.4368], ["Si", 0.0, 0.3333, 0.4368], ["C", 1.0, 0.5, 0.423], ["C", 0.1667, 0.8333, 0.423], ["C", 0.0, 0.0, 0.423], ["C", 0.1667, 0.3333, 0.423], ["C", 0.3333, 0.6667, 0.423], ["C", 0.3333, 0.1667, 0.423], ["C", 0.5, 0.5, 0.423], ["C", 0.6667, 0.8333, 0.423], ["C", 0.5, 1.0, 0.423], ["C", 0.6667, 0.3333, 0.423], ["C", 0.8333, 0.6667, 0.423], ["C", 0.8333, 0.1667, 0.423], ["Si", 1.0, 0.5, 0.3814], ["Si", 0.1667, 0.8333, 0.3814], ["Si", 0.0, 0.0, 0.3814], ["Si", 0.1667, 0.3333, 0.3814], ["Si", 0.3333, 0.6667, 0.3814], ["Si", 0.3333, 0.1667, 0.3814], ["Si", 0.5, 0.5, 0.3814], ["Si", 0.6667, 0.8333, 0.3814], ["Si", 0.5, 1.0, 0.3814], ["Si", 0.6667, 0.3333, 0.3814], ["Si", 0.8333, 0.6667, 0.3814], ["Si", 0.8333, 0.1667, 0.3814], ["C", 0.1667, 0.6667, 0.3675], ["C", 0.3333, 0.0, 0.3675], ["C", 0.1667, 0.1667, 0.3675], ["C", 0.3333, 0.5, 0.3675], ["C", 0.5, 0.8333, 0.3675], ["C", 0.5, 0.3333, 0.3675], ["C", 0.6667, 0.6667, 0.3675], ["C", 0.8333, 0.0, 0.3675], ["C", 0.6667, 0.1667, 0.3675], ["C", 0.8333, 0.5, 0.3675], ["C", 0.0, 0.8333, 0.3675], ["C", 0.0, 0.3333, 0.3675], ["H", 0.1667, 0.6667, 0.344], ["H", 0.3333, 0.0, 0.344], ["H", 0.1667, 0.1667, 0.344], ["H", 0.3333, 0.5, 0.344], ["H", 0.5, 0.8333, 0.344], ["H", 0.5, 0.3333, 0.344], ["H", 0.6667, 0.6667, 0.344], ["H", 0.8333, 0.0, 0.344], ["H", 0.6667, 0.1667, 0.344], ["H", 0.8333, 0.5, 0.344], ["H", 0.0, 0.8333, 0.344], ["H", 0.0, 0.3333, 0.344], ["Si", 0.9984, 0.5004, 0.9987], ["Si", 0.1692, 0.8329, 0.9974], ["Si", 0.9996, 0.0003, 0.9974], ["Si", 0.1668, 0.3303, 0.0097], ["Si", 0.3263, 0.6562, 0.0002], ["Si", 0.3371, 0.1708, 0.9989], ["Si", 0.4995, 0.4955, 0.0017], ["Si", 0.6635, 0.8338, 0.0007], ["Si", 0.5006, 0.0008, 0.999], ["Si", 0.6653, 0.3319, 0.9988], ["Si", 0.8348, 0.666, 0.9999], ["Si", 0.8329, 0.1636, 0.9988], ["C", 0.165, 0.6654, 0.0134], ["C", 0.3335, 0.0011, 0.0126], ["C", 0.1658, 0.1629, 0.014], ["C", 0.3345, 0.4966, 0.0156], ["C", 0.4953, 0.8295, 0.0132], ["C", 0.501, 0.3325, 0.0145], ["C", 0.6668, 0.6668, 0.0144], ["C", 0.8329, 0.9983, 0.0132], ["C", 0.6682, 0.1664, 0.0133], ["C", 0.8327, 0.4992, 0.0133], ["C", 0.0018, 0.834, 0.0121], ["C", 0.9995, 0.3328, 0.0136], ["Si", 0.1661, 0.6674, 0.0548], ["Si", 0.3336, 0.0001, 0.0544], ["Si", 0.1664, 0.1648, 0.0561], ["Si", 0.3343, 0.5001, 0.057], ["Si", 0.4988, 0.8331, 0.0549], ["Si", 0.5007, 0.3328, 0.0554], ["Si", 0.6673, 0.6667, 0.0555], ["Si", 0.8328, 0.9991, 0.0548], ["Si", 0.6665, 0.1662, 0.0547], ["Si", 0.8333, 0.5003, 0.0548], ["Si", 0.0003, 0.8333, 0.0543], ["Si", 0.999, 0.3334, 0.0561], ["C", 0.1667, 0.5, 0.0691], ["C", 0.3333, 0.8333, 0.0691], ["C", 0.1667, 1.0, 0.0691], ["C", 0.3333, 0.3333, 0.0691], ["C", 0.5, 0.6667, 0.0691], ["C", 0.5, 0.1667, 0.0691], ["C", 0.6667, 0.5, 0.0691], ["C", 0.8333, 0.8333, 0.0691], ["C", 0.6667, 1.0, 0.0691], ["C", 0.8333, 0.3333, 0.0691], ["C", 0.0, 0.6667, 0.0691], ["C", 0.0, 0.1667, 0.0691], ["Si", 0.1667, 0.5, 0.1108], ["Si", 0.3333, 0.8333, 0.1108], ["Si", 0.1667, 1.0, 0.1108], ["Si", 0.3333, 0.3333, 0.1108], ["Si", 0.5, 0.6667, 0.1108], ["Si", 0.5, 0.1667, 0.1108], ["Si", 0.6667, 0.5, 0.1108], ["Si", 0.8333, 0.8333, 0.1108], ["Si", 0.6667, 1.0, 0.1108], ["Si", 0.8333, 0.3333, 0.1108], ["Si", 0.0, 0.6667, 0.1108], ["Si", 0.0, 0.1667, 0.1108], ["C", 0.1667, 0.6667, 0.1247], ["C", 0.3333, 0.0, 0.1247], ["C", 0.1667, 0.1667, 0.1247], ["C", 0.3333, 0.5, 0.1247], ["C", 0.5, 0.8333, 0.1247], ["C", 0.5, 0.3333, 0.1247], ["C", 0.6667, 0.6667, 0.1247], ["C", 0.8333, 0.0, 0.1247], ["C", 0.6667, 0.1667, 0.1247], ["C", 0.8333, 0.5, 0.1247], ["C", 0.0, 0.8333, 0.1247], ["C", 0.0, 0.3333, 0.1247], ["Si", 0.1667, 0.6667, 0.1662], ["Si", 0.3333, 0.0, 0.1662], ["Si", 0.1667, 0.1667, 0.1662], ["Si", 0.3333, 0.5, 0.1662], ["Si", 0.5, 0.8333, 0.1662], ["Si", 0.5, 0.3333, 0.1662], ["Si", 0.6667, 0.6667, 0.1662], ["Si", 0.8333, 0.0, 0.1662], ["Si", 0.6667, 0.1667, 0.1662], ["Si", 0.8333, 0.5, 0.1662], ["Si", 0.0, 0.8333, 0.1662], ["Si", 0.0, 0.3333, 0.1662], ["C", 1.0, 0.5, 0.1799], ["C", 0.1667, 0.8333, 0.1799], ["C", 0.0, 0.0, 0.1799], ["C", 0.1667, 0.3333, 0.1799], ["C", 0.3333, 0.6667, 0.1799], ["C", 0.3333, 0.1667, 0.1799], ["C", 0.5, 0.5, 0.1799], ["C", 0.6667, 0.8333, 0.1799], ["C", 0.5, 1.0, 0.1799], ["C", 0.6667, 0.3333, 0.1799], ["C", 0.8333, 0.6667, 0.1799], ["C", 0.8333, 0.1667, 0.1799], ["Si", 1.0, 0.5, 0.2216], ["Si", 0.1667, 0.8333, 0.2216], ["Si", 0.0, 0.0, 0.2216], ["Si", 0.1667, 0.3333, 0.2216], ["Si", 0.3333, 0.6667, 0.2216], ["Si", 0.3333, 0.1667, 0.2216], ["Si", 0.5, 0.5, 0.2216], ["Si", 0.6667, 0.8333, 0.2216], ["Si", 0.5, 1.0, 0.2216], ["Si", 0.6667, 0.3333, 0.2216], ["Si", 0.8333, 0.6667, 0.2216], ["Si", 0.8333, 0.1667, 0.2216], ["C", 0.1667, 0.6667, 0.2355], ["C", 0.3333, 0.0, 0.2355], ["C", 0.1667, 0.1667, 0.2355], ["C", 0.3333, 0.5, 0.2355], ["C", 0.5, 0.8333, 0.2355], ["C", 0.5, 0.3333, 0.2355], ["C", 0.6667, 0.6667, 0.2355], ["C", 0.8333, 0.0, 0.2355], ["C", 0.6667, 0.1667, 0.2355], ["C", 0.8333, 0.5, 0.2355], ["C", 0.0, 0.8333, 0.2355], ["C", 0.0, 0.3333, 0.2355], ["H", 0.1667, 0.6667, 0.259], ["H", 0.3333, 0.0, 0.259], ["H", 0.1667, 0.1667, 0.259], ["H", 0.3333, 0.5, 0.259], ["H", 0.5, 0.8333, 0.259], ["H", 0.5, 0.3333, 0.259], ["H", 0.6667, 0.6667, 0.259], ["H", 0.8333, 0.0, 0.259], ["H", 0.6667, 0.1667, 0.259], ["H", 0.8333, 0.5, 0.259], ["H", 0.0, 0.8333, 0.259], ["H", 0.0, 0.3333, 0.259], ["O", 0.0323, 0.0314, 0.6366], ["O", 0.9467, 0.632, 0.8698], ["O", 0.9675, 0.9544, 0.7745], ["La", 0.6457, 0.0743, 0.6799], ["O", 0.6507, 0.6802, 0.6877], ["O", 0.4855, 0.8724, 0.8267], ["Be", 0.6024, 0.6736, 0.6558], ["O", 0.7146, 0.3363, 0.7884], ["O", 0.787, 0.885, 0.8693], ["La", 0.8219, 0.9372, 0.922], ["La", 0.0078, 0.8663, 0.8531], ["La", 0.6534, 0.8647, 0.7316], ["O", 0.458, 0.8218, 0.6946], ["O", 0.9911, 0.4878, 0.9634], ["La", 0.2654, 0.5451, 0.731], ["O", 0.3297, 0.1491, 0.734], ["O", 0.3951, 0.3632, 0.688], ["O", 0.1022, 0.5523, 0.7651], ["O", 0.4176, 0.0799, 0.7845], ["Be", 0.3646, 0.3941, 0.657], ["O", 0.4599, 0.1513, 0.6847], ["O", 0.0611, 0.3383, 0.716], ["O", 0.6563, 0.3299, 0.9635], ["O", 0.1426, 0.543, 0.9107], ["O", 0.8454, 0.0241, 0.7006], ["La", 0.9643, 0.6315, 0.9234], ["La", 0.5953, 0.7092, 0.8401], ["O", 0.2702, 0.3054, 0.9106], ["La", 0.4161, 0.0006, 0.8643], ["O", 0.7696, 0.9533, 0.8057], ["O", 0.9846, 0.787, 0.7113], ["O", 0.709, 0.7313, 0.7648], ["O", 0.2999, 0.5256, 0.8399], ["O", 0.8128, 0.6554, 0.6406], ["La", 0.1279, 0.3866, 0.8017], ["O", 0.7289, 0.4782, 0.7347], ["La", 0.6738, 0.4586, 0.6844], ["La", 0.2107, 0.0329, 0.9246], ["Be", 0.3491, 0.7218, 0.6722], ["Be", 0.1471, 0.6632, 0.6507], ["O", 0.9348, 0.1926, 0.774], ["O", 0.9221, 0.1787, 0.9048], ["O", 0.0161, 0.5205, 0.6381], ["O", 0.5076, 0.9991, 0.9635], ["O", 0.822, 0.158, 0.6394], ["O", 0.3377, 0.1934, 0.964], ["La", 0.3003, 0.7939, 0.7919], ["La", 0.644, 0.0934, 0.7965], ["O", 0.2197, 0.8743, 0.7502], ["O", 0.486, 0.0208, 0.6384], ["La", 0.3007, 0.3149, 0.8608], ["O", 0.848, 0.1674, 0.9635], ["O", 0.5171, 0.5194, 0.9658], ["O", 0.8257, 0.7346, 0.8158], ["La", 0.0843, 0.1444, 0.7371], ["La", 0.3789, 0.7982, 0.932], ["Be", 0.3487, 0.2017, 0.6989], ["La", 0.8935, 0.8667, 0.674], ["O", 0.1749, 0.0892, 0.6858], ["O", 0.4626, 0.1532, 0.9086], ["O", 0.043, 0.1551, 0.8244], ["La", 0.6884, 0.1814, 0.9271], ["O", 0.6557, 0.1794, 0.8476], ["La", 0.2336, 0.8959, 0.6998], ["O", 0.1837, 0.8052, 0.8306], ["La", 0.8504, 0.1298, 0.8562], ["O", 0.8081, 0.6654, 0.9636], ["O", 0.9695, 0.3897, 0.8398], ["O", 0.6246, 0.306, 0.6391], ["O", 0.3298, 0.1654, 0.6366], ["O", 0.2425, 0.8334, 0.8979], ["La", 0.8508, 0.3295, 0.7432], ["O", 0.6524, 0.0787, 0.7404], ["O", 0.1877, 0.648, 0.6841], ["O", 0.1739, 0.8292, 0.9615], ["Be", 0.4694, 0.1603, 0.65], ["O", 0.8023, 0.3204, 0.6918], ["La", 0.525, 0.3815, 0.9238], ["Be", 0.814, 0.8403, 0.7926], ["O", 0.2577, 0.3604, 0.7589], ["O", 0.012, 0.0183, 0.962], ["Be", 0.9361, 0.0698, 0.7956], ["O", 0.3208, 0.673, 0.6393], ["Be", 0.3225, 0.038, 0.7571], ["La", 0.5211, 0.348, 0.7688], ["O", 0.3087, 0.6143, 0.9658], ["O", 0.6589, 0.8087, 0.9643], ["Be", 0.5496, 0.6419, 0.7766], ["O", 0.7518, 0.412, 0.9048], ["O", 0.5472, 0.4753, 0.8679], ["O", 0.5159, 0.5217, 0.7983], ["O", 0.2374, 0.0767, 0.8657], ["Be", 0.1807, 0.1237, 0.6527], ["La", 0.9264, 0.7087, 0.7585], ["La", 0.1517, 0.608, 0.8622], ["O", 0.4989, 0.5181, 0.6394], ["Be", 0.6616, 0.6642, 0.9654], ["O", 0.4504, 0.6999, 0.7648], ["La", 0.7515, 0.4347, 0.8505], ["La", 0.104, 0.3562, 0.9372], ["O", 0.6624, 0.8201, 0.6393], ["La", 0.0064, 0.3372, 0.6688], ["O", 0.1599, 0.8129, 0.6405], ["O", 0.2084, 0.3285, 0.6401], ["O", 0.9775, 0.8582, 0.9082], ["O", 0.5834, 0.9472, 0.9032]]}, "definitions": "The barrier for holes is the channel's valence edge less the insulator's, and that for electrons is the insulator's conduction edge less the channel's. By our own rule, the glass's valence edge passes over one filled level for every 20 anions, which in oxides usually puts it 0.2 to 0.7 eV under the highest, and with nitrogen can put it further. Its conduction edge passes over up to as many empty levels that are spread over fewer than ten atoms.", "run_times": ["r²SCAN and HSE06 on the channel's crystal (8 atoms): 8 s on 16 vCPUs (Intel Xeon).", "melt, quench and vibrations of the glass with PET-MAD, 6 runs (101 atoms): 2,463 to 2,629 s each on 4 vCPUs (AMD EPYC).", "r²SCAN relaxation of the glass in the DFT code, 6 runs (101 atoms): 337 to 591 s each on 16 vCPUs (AMD EPYC, Intel Xeon).", "levels of the glass in the DFT code, once with HSE06 and twice with dielectric-dependent PBE0, 6 runs (101 atoms): 236 to 787 s each on 16 vCPUs (AMD EPYC, Intel Xeon).", "melt and quench of the insulator on the channel with PET-MAD, 10 runs (274 atoms): 826 to 1,946 s each on 16 vCPUs (AMD EPYC, Intel Xeon).", "r²SCAN relaxation of the stack in the DFT code, 10 runs (370 atoms): 207 to 620 s each on 16 vCPUs (AMD EPYC, Intel Xeon)."]}